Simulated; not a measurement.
{"formula": "Cs3Sr2CaBr9", "space_group": "P-3m1", "property": "spin–orbit splittings at the band edges", "method": {"name": "r²SCAN with spin–orbit coupling", "program": "dft", "known_error": "In our tests on 11 semiconductors with no atom heavier than tellurium, r²SCAN's split-off energies were typically 5% under the measured ones (in Carrier and Wei, arXiv:cond-mat/0403409), while its gaps are usually too narrow, and its spin splittings have had only one test against measurement (Sakano et al., arXiv:1205.3005)."}, "notes": ["The bands, and so the gap, were made self-consistent with spin–orbit coupling, with no atom moved.", "The crystal has an inversion, which with time reversal keeps every level twofold, so no band's spins are split.", "The remaining notes are on the crystal's structure and ground state.", "The gap of a halide in r²SCAN+rVV10 is typically 25 to 35% too narrow, by our tests."], "structure": {"cell": {"a": 8.233, "c": 10.091}, "sites": [["Cs", "1a", 0, 0, 0], ["Cs", "2d", "1/3", "2/3", 0.3335], ["Sr", "2d", "1/3", "2/3", 0.8267], ["Ca", "1b", 0, 0, 0.5], ["Br", "3e", 0.5, 0, 0], ["Br", "6i", 0.1624, 0.8376, 0.6612]], "relaxed_in": "r²SCAN+rVV10", "starting_structure": "a calculated one from the Alexandria database"}, "values": {"r²SCAN_gap_without_the_coupling_eV": 5.07, "r²SCAN_gap_with_the_coupling_eV": 4.97, "valence_top_at": "A", "conduction_bottom_at": "Γ", "valence_spin_splitting_meV": 0, "valence_spin_splitting_coefficient_α_eV_Å": 0, "conduction_spin_splitting_meV": 0, "conduction_spin_splitting_coefficient_α_eV_Å": 0}, "ground_state": {"method": "r²SCAN+rVV10", "program": "dft", "energy_above_hull_meV_per_atom": 29, "magnetic_order": "none"}, "notes_on_the_results": {"notes": ["Without the coupling, the valence edge at A has three levels within 1.0 meV. With it, the second pair of levels there lies under 1 meV lower than the first, and the third 257 meV lower. The closest fit to one threefold level has a split-off energy of 257 meV. That doesn't count as a value, since without the coupling another level lies 317 meV lower, and the coupling here may be strong enough to mingle the two.", "Without the coupling, the conduction edge isn't a threefold level that lies clear of the other bands, so it gets no split-off energy."]}, "run_times": {"this_property": ["r²SCAN single point, 2 runs (15 atoms): 7 s (18 k-points) and 25 s (100 k-points) on 4 vCPUs (Intel Xeon).", "r²SCAN single point with band energies (15 atoms, 18 k-points, bands at 35 k-points): 21 s on 16 vCPUs (AMD EPYC).", "r²SCAN single point with band energies (15 atoms, 18 k-points, bands at 8 k-points): 9 s on 4 vCPUs (Intel Xeon).", "r²SCAN+SOC single point with band energies (15 atoms, 18 k-points, with a search for the band edges over many further k-points): 22 s on 16 vCPUs (Intel Xeon).", "Together these used 14 vCPU-minutes."]}}